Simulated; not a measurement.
{"formula": "Ca3LaSb3", "space_group": "P2_13", "property": "band gap under pressure", "method": {"name": "r²SCAN+rVV10, from cells of slightly less and more volume with the shape and atoms relaxed, at 0 K", "program": "dft", "known_error": "In our tests of r²SCAN on nine mostly stiff crystals without moments, the gap's dE/d ln V was on average 1.0 eV from the measured one and its dE/dP 7 meV per GPa, though a soft crystal's error per GPa can be many times that."}, "notes": ["The slopes leave out spin–orbit coupling, which can change them.", "The remaining notes are on the crystal's structure and ground state.", "Without spin–orbit coupling, a narrow gap in r²SCAN+rVV10 of a compound of Sb, Te, Hg or Tl can be too wide as well as too narrow.", "With spin–orbit coupling a gap in r²SCAN+rVV10 is usually too narrow, so it needn't be nearer the real one than the gap without."], "caution": "The crystal's structure or ground state is in some doubt; see the notes after the results.", "structure": {"cell": {"a": 9.532}, "sites": [["Ca", "4a", 0.0711, 0.0711, 0.0711], ["Ca", "4a", 0.5744, 0.5744, 0.5744], ["Ca", "4a", 0.8204, 0.8204, 0.8204], ["La", "4a", 0.3194, 0.3194, 0.3194], ["Sb", "12b", 0.0019, 0.7498, 0.1233]], "relaxed_in": "r²SCAN+rVV10", "starting_structure": "a calculated one from the Alexandria database"}, "values": {"gap_slope_with_pressure_meV_per_GPa": -23.5, "gap_slope_with_log_volume_eV": 1.09, "least_direct_gap_slope_with_log_volume_eV": 1.44, "hydrostatic_bulk_modulus_GPa": 46.3}, "ground_state": {"method": "r²SCAN+rVV10", "program": "dft", "energy_above_hull_meV_per_atom": 0, "band_gap_eV": 1.05, "band_gap_with_spin_orbit_eV": 0.87, "magnetic_order": "none"}, "notes_on_the_results": {"notes": ["With 2% less and more volume (steps of 0.02 in ln V), and the shape and atoms relaxed, the pressure changes by +0.97 and −0.89 GPa, which is a bulk modulus of 46.3 GPa.", "The r²SCAN+rVV10 gap changes by −22 meV when squeezed and by +21 meV when stretched, so dE/d ln V is 1.09 eV and dE/dP is −23.5 meV per GPa.", "The least direct gap changes by −29 meV when squeezed and by +28 meV when stretched, so its dE/d ln V is 1.44 eV and its dE/dP is −31.0 meV per GPa.", "The remaining notes are on the crystal's structure and ground state.", "An estimate puts this formula's other structure higher. It rests on a stored DFT result in the DFT code's r²SCAN+rVV10.", "The ground state's band edges weren't searched for again with spin–orbit coupling, so its gap with that may be too wide."]}, "run_times": {"this_property": ["r²SCAN+rVV10 relaxation in a fixed cell, 3 runs (28 atoms, 54 k-points): from 21 s (1 step) to 50 s (4 steps) on 16 vCPUs (AMD EPYC), summing to 1.9 min.", "r²SCAN+rVV10 single point with band energies, 3 runs (28 atoms, 3×3×3 k-mesh, bands at 26 k-points): 37 to 39 s each on 16 vCPUs (AMD EPYC), summing to 1.9 min.", "Together these used 60 vCPU-minutes."]}}